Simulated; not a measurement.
{"formula": "C16H30N2O4", "space_group": "C2", "property": "relaxed structure and formation energy", "method": {"name": "r²SCAN+rVV10", "program": "dft", "known_error": "On molecular and organic crystals with hydrogen in our tests, none with a Hubbard U, it put 14 formation energies 0.1 eV per atom below their measured enthalpies, and made volumes 5% too small, on average. Its competing phases and elements may have used any of our builds. Put on one zero, their energies agreed within 0.13 meV per atom in nine of ten, but about one magnetic run in fifty ended in another state."}, "notes": ["The hull is built from a list of measured and predicted phases of these elements, in the same method. Most of those were relaxed by a learned potential and then loosely by DFT, which in a few left the potential's cell as it was.", "The formation energy leaves out zero-point energy, which matters with so much hydrogen, and in our tests those of compounds rich in N–H bonds lay 0.06 to 0.19 eV per atom below their measured enthalpies.", "The cohesive energy is relative to free atoms, and not to free molecules.", "An organic compound can lie far above the hull and still keep, since its bonds change only over high barriers.", "The groups are judged by their atoms' distances, and leave out bonds to metals.", "A label such as C1 counts that element's sites, in the structure's order.", "The formation energy is relative to graphite, H₂ molecules, O₂ molecules and N₂ molecules.", "Our list of phases has no other structure of this formula, so none was compared.", "In a crystal of molecules, the gap in r²SCAN+rVV10 was typically 35 to 45% narrower than by G₀W₀ in our tests."], "values": {"formation_energy_eV_per_atom": -0.316, "energy_above_hull_meV_per_atom": 88, "cohesive_energy_eV_per_atom": 4.44, "band_gap_eV": 5.57, "gap_is_direct": false, "least_direct_gap_eV": 5.58, "density_g_per_cm3": 1.23, "volume_Å3_per_atom": 8.17, "magnetic_order": "none", "covalent_groups_of_non_metals_per_formula_unit": {"C16H30N2O4": 1}, "dimensions_of_bonding": 0, "is_polar": true, "nearest_neighbours_Å": {"H–N": 1.01, "C–H": 1.09, "C–O": 1.23}, "neighbours": {"C1": "1 H at 1.09 Å, 1 N at 1.45 Å and 2 C at 1.53 Å", "C2 and C3": "2 H at 1.09 to 1.10 Å (107° apart) and 2 C at 1.52 to 1.53 Å (C–C–C 111°)", "C4": "2 O at 1.23 and 1.35 Å and 1 N at 1.35 Å", "C5, C7 and C8": "3 H at 1.09 Å and 1 C at 1.52 Å", "C6": "1 O at 1.47 Å and 3 C at 1.52 Å", "H1, H2, H3, H4, H6, H7, H8, H9, H10, H11, H12, H13, H14 and H15": "1 C at 1.09 to 1.10 Å", "H5": "1 N at 1.01 Å, facing 1 O at 2.00 Å (N–H···O 153°)", "O1": "1 C at 1.23 Å", "O2": "2 C at 1.35 and 1.47 Å (121° apart)", "N": "1 H at 1.01 Å and 2 C at 1.35 and 1.45 Å (C–N–C 122°)"}, "lowest_mixture_of_other_formulas": [{"formula": "CH4", "space_group": "I-43m", "share_of_atoms": 0.385, "formation_energy_eV_per_atom": -0.258, "structure_is_from": "the Materials Project"}, {"formula": "NH3·H2O", "space_group": "Pbca", "share_of_atoms": 0.269, "formation_energy_eV_per_atom": -0.675}, {"formula": "C", "share_of_atoms": 0.231}, {"formula": "H2O", "space_group": "R-3", "share_of_atoms": 0.115, "formation_energy_eV_per_atom": -1.067, "structure_is_from": "the Materials Project"}], "energy_above_that_mixture_meV_per_atom": 88}, "structure": {"cell": {"a": 18.731, "b": 9.021, "c": 5.153, "beta": 102.68}, "sites": [["C", "4c", 0.0289, 0, 0.4154], ["C", "4c", 0.0287, 0.2796, 0.4162], ["C", "4c", 0.0757, 0.1405, 0.4676], ["C", "4c", 0.1035, 0.8044, 0.2798], ["C", "4c", 0.1187, 0.5193, 0.9931], ["C", "4c", 0.1777, 0.5908, 0.2071], ["C", "4c", 0.2166, 0.4744, 0.4006], ["C", "4c", 0.2327, 0.6775, 0.0904], ["H", "4c", 0.0008, 0.9961, 0.2059], ["H", "4c", 0.001, 0.2839, 0.2055], ["H", "4c", 0.0624, 0.3792, 0.4572], ["H", "4c", 0.0756, 0.4736, 0.0811], ["H", "4c", 0.0874, 0.83, 0.658], ["H", "4c", 0.0946, 0.5974, 0.8375], ["H", "4c", 0.1063, 0.1385, 0.6752], ["H", "4c", 0.1158, 0.1378, 0.3419], ["H", "4c", 0.1431, 0.4284, 0.9022], ["H", "4c", 0.1772, 0.4151, 0.4895], ["H", "4c", 0.2055, 0.756, 0.941], ["H", "4c", 0.2297, 0.2368, 0.7523], ["H", "4c", 0.2354, 0.1001, 0.0017], ["H", "4c", 0.2443, 0.3947, 0.2977], ["H", "4c", 0.2427, 0.0257, 0.4406], ["O", "4c", 0.095, 0.8491, 0.0502], ["O", "4c", 0.1442, 0.6855, 0.38], ["N", "4c", 0.0736, 0.8673, 0.4678]], "relaxed_in": "r²SCAN+rVV10", "before_relaxation": {"source": "a measured one from the Crystallography Open Database", "space_group": "C2", "cell": {"a": 18.856, "b": 9.311, "c": 5.183, "beta": 101.04}, "sites": [["C", "4c", 0.0292, 0, 0.4145], ["C", "4c", 0.0291, 0.2711, 0.4163], ["C", "4c", 0.0747, 0.136, 0.4637], ["C", "4c", 0.1033, 0.8106, 0.2783], ["C", "4c", 0.1203, 0.5336, 0.9989], ["C", "4c", 0.178, 0.6045, 0.2054], ["C", "4c", 0.2164, 0.4931, 0.3966], ["C", "4c", 0.2325, 0.6895, 0.0861], ["H", "4c", 0.0045, 0.999, 0.2257], ["H", "4c", 0.0062, 0.2771, 0.2281], ["H", "4c", 0.0605, 0.3565, 0.46], ["H", "4c", 0.0823, 0.4941, 0.0834], ["H", "4c", 0.085, 0.8473, 0.622], ["H", "4c", 0.0993, 0.605, 0.8674], ["H", "4c", 0.1017, 0.1358, 0.6474], ["H", "4c", 0.1104, 0.1365, 0.3463], ["H", "4c", 0.1421, 0.456, 0.913], ["H", "4c", 0.181, 0.4421, 0.4782], ["H", "4c", 0.207, 0.7589, 0.9591], ["H", "4c", 0.2348, 0.2408, 0.7744], ["H", "4c", 0.2396, 0.1237, 0.0032], ["H", "4c", 0.2414, 0.4245, 0.3019], ["H", "4c", 0.2484, 0.041, 0.4669], ["O", "4c", 0.0953, 0.8518, 0.0516], ["O", "4c", 0.1437, 0.6962, 0.3773], ["N", "4c", 0.0735, 0.8721, 0.4647]]}}, "measured": ["Measured at 120 K: a = 18.856 Å, b = 9.311 Å, c = 5.183 Å and β = 101.04° (Acta Crystallographica E, 2005; COD 2205973). The relaxed volume is 4.9% smaller. In the measured cell, the relaxed fractional coordinates put every atom but H within 0.14 Å of its measured place, and every H within 0.28 Å. A measured place of H is often rough, above all where it was found with X-rays, which hardly see H and put it too near the atom that it is bonded to."], "notes_on_the_results": {"notes": ["DFT reaches this structure both by itself and after a learned potential has taken the relaxation's first steps. No distortion of lower symmetry was looked for, except any that an order of spins or orbitals brings, so the crystal may be unstable against one.", "The strongest bonds, judged by their lengths, form separate C₁₆H₃₀O₄N₂ groups, and the shortest contact between those is H–O at 2.00 Å. Between atoms other than H it is O–N at 2.94 Å.", "No moments survive from a start with parallel spins.", "The band gap is indirect, from the zone-boundary point k = (1, 0, 0) to Γ. The least direct gap lies at Γ. Here k is in the reciprocal axes of the conventional cell."]}, "run_times": {"relaxation_and_ground_state": ["The learned potential PET-MAD, first guess at the structure, which DFT may not use (52 atoms): 23 s on 4 vCPUs (Intel Xeon).", "r²SCAN+rVV10 single point, 2 runs (52 atoms, 24 k-points, spin-polarised): 13 s each on 16 vCPUs (AMD EPYC).", "r²SCAN+rVV10 relaxation, 5 runs (52 atoms): from 10 s (24 k-points, 2 steps) to 33 s (24 k-points, 13 steps) on 16 vCPUs (AMD EPYC), summing to 91 s.", "r²SCAN+rVV10 single point with band energies, 2 runs (52 atoms, 24 k-points): 12 s (bands at 21 k-points) and 26 s (bands at 77 k-points) on 16 vCPUs (AMD EPYC).", "Together these used 43 vCPU-minutes."]}}